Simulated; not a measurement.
{"formula": "Na3Ca2SbS6", "space_group": "C2/m", "property": "relaxed structure and formation energy", "method": {"name": "r²SCAN", "program": "dft", "known_error": "On compounds other than oxides and halides in our tests, it missed measured formation enthalpies by 0.06 eV per atom and volumes by 1.6% on average. Its competing phases and elements may have used any of our builds. Put on one zero, their energies agreed within 0.13 meV per atom in nine of ten, but about one magnetic run in fifty ended in another state."}, "notes": ["A learned potential took the relaxation's first steps, and DFT finished it. No distortion of lower symmetry was looked for, except any that an order of spins or orbitals brings, so the crystal may be unstable against one.", "The values with spin–orbit coupling rest on a further run, with no atom moved. All the others leave it out.", "The hull is built from a list of measured and predicted phases of these elements, in the same method. Most of those were relaxed by a learned potential and then loosely by DFT, which in a few left the potential's cell as it was.", "A label such as Na1 counts that element's sites, in the structure's order.", "The formation energy is relative to bcc Na, fcc Ca, rhombohedral Sb and orthorhombic S₈.", "Our list of phases has no other structure of this formula, so none was compared.", "The gap in r²SCAN is typically 20 to 30% too narrow, by our tests."], "structure": {"cell": {"a": 6.872, "b": 11.907, "c": 6.991, "beta": 109.26}, "sites": [["Na", "2a", 0, 0, 0], ["Na", "4g", 0, 0.3375, 0], ["Ca", "4h", 0, 0.1674, 0.5], ["Sb", "2d", 0, 0.5, 0.5], ["S", "4i", 0.2718, 0, 0.7191], ["S", "8j", 0.2267, 0.3486, 0.7266]], "relaxed_in": "r²SCAN", "before_relaxation": {"source": "a calculated one from the Alexandria database", "space_group": "C2/m", "cell": {"a": 6.914, "b": 11.998, "c": 7.052, "beta": 109.18}, "sites": [["Na", "2a", 0, 0, 0], ["Na", "4g", 0, 0.3393, 0], ["Ca", "4h", 0, 0.1677, 0.5], ["Sb", "2d", 0, 0.5, 0.5], ["S", "4i", 0.2698, 0, 0.7177], ["S", "8j", 0.2265, 0.3485, 0.7255]]}}, "values": {"formation_energy_eV_per_atom": -1.427, "energy_above_hull_meV_per_atom": 20, "cohesive_energy_eV_per_atom": 3.73, "band_gap_eV": 1.31, "gap_is_direct": false, "least_direct_gap_eV": 1.35, "density_g_per_cm3": 2.85, "volume_Å3_per_atom": 22.5, "magnetic_order": "none", "formation_energy_with_spin_orbit_eV_per_atom": -1.425, "band_gap_with_spin_orbit_eV": 1.31, "least_direct_gap_with_spin_orbit_eV": 1.33, "dimensions_of_bonding": 3, "is_polar": false, "nearest_neighbours_Å": {"Sb–S": 2.53, "Ca–S": 2.81, "Na–S": 2.83}, "neighbours": {"Na1": "6 S (4 at 2.84 and 2 at 3.13 Å) [NaS₆ octahedron, uneven bonds, angles 79 to 101°]", "Na2": "6 S (2 at 2.83, 2 at 2.84 and 2 at 3.12 Å) [NaS₆ octahedron, uneven bonds, angles 79 to 98°]", "Ca": "6 S (2 at 2.81, 2 at 2.82 and 2 at 2.83 Å) [CaS₆ octahedron, angles 79 to 95°]", "Sb": "6 S (2 at 2.53 and 4 at 2.56 Å) [SbS₆ octahedron]", "S1": "1 Sb at 2.53 Å, 2 Ca at 2.81 Å and 3 Na (2 at 2.83 and 1 at 3.13 Å)", "S2": "1 Sb at 2.56 Å, 2 Ca at 2.82 and 2.83 Å and 3 Na (2 at 2.84 and 1 at 3.12 Å)"}, "shortest_distances_of_other_pairs_Å": {"Na–Na": 3.87, "Ca–Ca": 3.96, "Ca–Sb": 3.96, "Na–Sb": 4.0}, "lowest_mixture_of_other_formulas": [{"formula": "Na3SbS4", "space_group": "P-42_1c", "share_of_atoms": 0.667, "formation_energy_eV_per_atom": -0.941}, {"formula": "CaS", "space_group": "Fm-3m", "share_of_atoms": 0.333, "formation_energy_eV_per_atom": -2.461, "structure_is_from": "the Materials Project"}], "energy_above_that_mixture_meV_per_atom": 20}, "notes_on_the_results": {"notes": ["Through its 6 S, each Na shares edges with 6 Na, 4 Ca and 2 Sb, and corners with 4 Ca and 2 Sb. Through its 6 S, Ca shares edges with 6 Na, 3 Ca and 3 Sb, and corners with 6 Na. Through its 6 S, Sb shares edges with 6 Na and 6 Ca, and corners with 6 Na.", "No moments survive from a start with parallel spins.", "The band gap is indirect, from a point near k = (0, 0.42, 0) to Γ. At their nearest, the two edges' k-points lie 0.22 Å⁻¹ apart. The least direct gap lies at Γ. Here k is in the reciprocal axes of the conventional cell."]}, "run_times": {"relaxation_and_ground_state": ["The learned potential PET-MAD, first guess at the structure, which DFT may not use (12 atoms): 11 s on 4 vCPUs (Intel Xeon).", "r²SCAN single point, 3 runs (12 atoms): from 7 s (3×3×3 k-mesh) to 24 s (160 k-points) on 4 vCPUs (Intel Xeon), summing to 49 s.", "r²SCAN relaxation (12 atoms, 36 k-points, 4 steps): 16 s on 4 vCPUs (Intel Xeon).", "r²SCAN single point with band energies (12 atoms, 36 k-points, bands at 92 k-points): 8 s on 16 vCPUs (Intel Xeon).", "r²SCAN single point with band energies, 2 runs (12 atoms, 36 k-points): 10 s (bands at 15 k-points) and 15 s (bands at 28 k-points) on 4 vCPUs (Intel Xeon).", "r²SCAN+SOC single point with band energies (12 atoms, 3×3×3 k-mesh, bands at 12 k-points): 7 s on 16 vCPUs (Intel Xeon).", "Together these used 11 vCPU-minutes."]}}